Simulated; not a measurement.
{"formula": "Y4CuIn3", "space_group": "P4/mmm", "property": "plasma frequency and Fermi velocity", "method": {"name": "r²SCAN", "program": "The DFT code and BoltzTraP2 26.3.1", "known_error": "In our tests on 28 metals, its plasma frequencies missed the measured ones by 13% in the median and were mostly too high, most of all in the magnets Fe and FeSn, at 1.7 and 2.6 times the measured."}, "notes": ["BoltzTraP2 interpolated the bands from 392 irreducible k-points. The sums over the Fermi surface are at 300 K, without spin–orbit coupling. The plasma frequency is Drude's, unscreened. All electrons are taken to have one mean free path λ, which isn't calculated. Correlations that make electrons heavier are left out.", "These are the figures of the magnetic order that is given, and can change much with that order."], "caution": "The crystal's structure or ground state is in some doubt; see the notes after the results.", "structure": {"cell": {"a": 3.531, "c": 16.09}, "sites": [["Y", "2g", 0, 0, 0.1044], ["Y", "2g", 0, 0, 0.3675], ["Cu", "1c", 0.5, 0.5, 0], ["In", "1d", 0.5, 0.5, 0.5], ["In", "2h", 0.5, 0.5, 0.2355]], "relaxed_in": "r²SCAN", "starting_structure": "a calculated one from the Alexandria database"}, "values": {"plasma_frequency_eV": 3.31, "rms_fermi_velocity_1e5_m_per_s": 4.15, "resistivity_times_mean_free_path_1e-16_ohm_m2": 21.0, "lowest_plasma_frequency_eV": 2.47, "highest_plasma_frequency_eV": 3.66, "resistivity_times_mean_free_path_along_best_axis_1e-16_ohm_m2": 18.0, "resistivity_times_mean_free_path_along_worst_axis_1e-16_ohm_m2": 31.8}, "ground_state": {"method": "r²SCAN", "program": "dft", "energy_above_hull_meV_per_atom": 39, "magnetic_order": "antiferromagnetic", "kind_of_order_is_decided_in_this_method": false}, "notes_on_the_results": {"notes": ["The plasma frequency is 3.66 eV in the ab plane and 2.47 along c, with a root mean square of 3.31. On their own k-mesh, these sums have 0.61 states per eV and atom at the Fermi level.", "The resistivity times λ is 18.0 × 10⁻¹⁶ Ω m² in the ab plane and 31.8 along c, with a harmonic mean of 21.0.", "The remaining notes are on the crystal's structure and ground state.", "The magnetic order is undecided, since the lowest states are too close to rank with confidence. Only some starts reach its moments, and DFT often gives such a metal moments that the real one lacks, so this one's may not be real."]}, "run_times": {"this_property": ["r²SCAN single point with band energies, 7 runs (16 atoms, 242 k-points, spin-polarised): from 23 s (bands at 36 k-points) to 2.3 min (bands at 392 k-points) on 16 vCPUs (AMD EPYC), summing to 9.1 min.", "BoltzTraP2, band interpolation and Boltzmann transport, 4 runs (16 atoms): from 11 s (28 bands, 36 irreducible k-points) to 15 s (30 bands, 392 irreducible k-points) on 4 vCPUs (AMD EPYC), summing to 54 s.", "Together these used 2.5 vCPU-hours."]}}